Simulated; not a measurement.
{"formula": "Ta3Nb2Ru", "space_group": "Imma", "property": "electric field gradients and quadrupole couplings", "method": {"name": "r²SCAN", "program": "dft", "known_error": "In our tests on 74 crystals, 83 quadrupole couplings of various elements lay typically 10% from the measured ones, and within 25% four times in five, though small ones can be far off."}, "notes": ["The gradients are for atoms at rest. Vzz is the tensor's principal value of largest size. A coupling is the size of eQVzz/h, for the isotope's tabulated quadrupole moment Q (Stone, IAEA, INDC(NDS)-0833, 2021). A site's number counts its element's sites in the structure's order.", "Spin–orbit coupling is left out, which can move the gradients at and beside Ta. In our tests it moved some heavy elements' by next to nothing, and Bi's in Bi₂Se₃ by over half."], "caution": "Some of these results are doubtful; see the notes after them.", "structure": {"cell": {"a": 4.583, "b": 6.541, "c": 13.696}, "sites": [["Ta", "4a", 0, 0, 0], ["Ta", "8h", 0, 0.0072, 0.331], ["Nb", "4e", 0, 0.25, 0.5005], ["Nb", "4e", 0, 0.25, 0.8324], ["Ru", "4e", 0, 0.25, 0.1682]], "relaxed_in": "r²SCAN", "starting_structure": "a calculated one from the Open Quantum Materials Database"}, "values": {"sites": {"Ta1": {"Vzz_1e21_V_per_m2": -3.95, "asymmetry": 0.81, "isotope": "181Ta", "quadrupole_coupling_size_MHz": 303, "highest_NQR_line_MHz": 60.4}, "Ta2": {"Vzz_1e21_V_per_m2": 6.2, "asymmetry": 0.02, "isotope": "181Ta", "quadrupole_coupling_size_MHz": 475, "highest_NQR_line_MHz": 102}, "Nb1": {"Vzz_1e21_V_per_m2": -2.32, "asymmetry": 0.15, "Vzz_axis": "along b", "isotope": "93Nb", "quadrupole_coupling_size_MHz": 17.9, "highest_NQR_line_MHz": 2.99}, "Nb2": {"Vzz_1e21_V_per_m2": 6.53, "asymmetry": 0.03, "Vzz_axis": "along b", "isotope": "93Nb", "quadrupole_coupling_size_MHz": 50.5, "highest_NQR_line_MHz": 8.42}, "Ru": {"Vzz_1e21_V_per_m2": -3.99, "asymmetry": 0.11, "isotope": "101Ru", "quadrupole_coupling_size_MHz": 44.4, "highest_NQR_line_MHz": 13.3}}}, "ground_state": {"method": "r²SCAN", "program": "dft", "energy_above_hull_meV_per_atom": 14, "magnetic_order": "none"}, "notes_on_the_results": {"notes": ["At Nb1, a coarser mesh of k-points changes the gradient by 6%.", "By Löwdin's projections, Nb1's d orbitals hold 4.49 electrons, and dxy + dx²−y² − (dxz + dyz)/2 − dz² is 0.00, with z along the axis of Vzz; Nb2's d orbitals hold 4.47 electrons, and dxy + dx²−y² − (dxz + dyz)/2 − dz² is −0.02, with z along the axis of Vzz. These counts move charge from anions to cations, so they compare only between sites with like neighbours, and to about 0.03 electron. A positive imbalance makes Vzz more positive, but uneven p orbitals, which aren't counted, often outweigh it.", "At Ta1, Ta2 and Ru, a coarser mesh of k-points may change the gradient by up to a quarter, or by 0.04 × 10²¹ V/m² where it is small.", "Where the asymmetry is near 1, Vzz's sign and axis say little."]}, "run_times": {"this_property": ["r²SCAN single point with electric field gradients, 2 runs (12 atoms): 10 s (480 k-points) and 14 s (960 k-points) on 16 vCPUs (AMD EPYC).", "r²SCAN single point (12 atoms, 480 k-points): 12 s on 16 vCPUs (AMD EPYC).", "Together these used 9.6 vCPU-minutes."]}}